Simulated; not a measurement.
{"formula": "RbPtUS3", "space_group": "Cmcm", "property": "band gap", "method": {"name": "HSE06, without phonons or spin–orbit coupling", "program": "dft", "known_error": "We have no test on such magnets, and in our tests on four magnetic dioxides of actinides HSE06 missed the measured gap by 0.3 eV on average."}, "notes": ["The least direct gap is taken within one spin.", "HSE06's band edges were sought on its k-mesh, at points where the ground state's bands lie at or near their edges, and where its own levels pointed to a narrower gap. So a place that symmetry doesn't fix is usually taken from those bands, and is only rough.", "HSE06 with spin–orbit coupling isn't set up here for magnets.", "Spin–orbit coupling, which is left out, splits a partly filled f shell, and may change this gap markedly.", "Coordinates of k are in the reciprocal axes of the conventional cell.", "The remaining notes are on the crystal's structure and ground state.", "A partly filled 5f shell has several states in r²SCAN, and a calculation can end in one that is up to 0.1 eV per atom above the lowest, with another gap and another ranking of the magnetic orders.", "The ground state's moments on uranium are the spins alone, without the orbital moments that spin–orbit coupling brings. The real moments on uranium, and their order, may be quite different, or they may vanish.", "r²SCAN puts the filled 5f levels of uranium too high and the empty ones too low, which can close a gap, and then makes its magnetic order unreliable.", "r²SCAN can give a metal moments that are too large, or that the real one lacks, and can choose the wrong order."], "caution": "Some of these results are doubtful; see the notes after them.", "values": {"band_gap_eV": 0.38, "gap_type": "indirect", "valence_top_at": "zone-boundary point k = (0, 1, 0)", "conduction_bottom_at": "near k = (0.22, 0, 0)", "least_direct_gap_eV": 0.59, "least_direct_gap_at": "zone-boundary point k = (0, 1, 0)", "band_gap_with_spin_orbit_eV": null}, "structure": {"cell": {"a": 3.919, "b": 14.803, "c": 10.246}, "sites": [["Rb", "4c", 0, 0.2559, 0.25], ["Pt", "4c", 0, 0.5338, 0.25], ["U", "4a", 0, 0, 0], ["S", "4c", 0, 0.9416, 0.25], ["S", "8f", 0, 0.3777, 0.551]], "relaxed_in": "r²SCAN", "starting_structure": "a calculated one from the Alexandria database"}, "ground_state": {"method": "r²SCAN", "program": "dft", "energy_above_hull_meV_per_atom": 37, "band_gap_eV": 0.0, "band_gap_with_spin_orbit_eV": 0.0, "magnetic_order": "ferromagnetic", "kind_of_order_is_decided_in_this_method": false}, "notes_on_the_results": {"notes": ["Both edges belong to the majority spin.", "HSE06's state is the lower of two that were found with the d or f orbitals filled differently, by 1 meV per atom.", "HSE06 can hold up moments and open a false gap in a compound of a 4d or 5d metal that is really a metal, as many ruthenates and molybdates are.", "The remaining notes are on the crystal's structure and ground state.", "One compound that might be among its lowest competing phases, Rb₂Pt₄U₆S₁₇ (structure by analogy, space group P4/mnc, with 58 atoms in its primitive cell), went uncalculated, so the energy above the hull may be too low.", "The magnetic order is undecided, since the lowest states are too close to rank with confidence."]}, "run_times": {"this_property": ["HSE06 single point with band energies (12 atoms, 81 k-points, bands at 9 k-points, spin-polarised): 19 min on 16 vCPUs (Intel Xeon).", "HSE06 single point with band energies, 4 runs (12 atoms, 81 k-points, spin-polarised): from 6.6 min to 14 min (both of those: bands at 9 k-points) on 32 vCPUs, summing to 39 min.", "PBEsol+U single point, 3 runs (12 atoms, 10 k-points, spin-polarised): 16 to 26 s each on 4 vCPUs (Intel Xeon), summing to 65 s.", "PBEsol+U search for the lowest filling of the orbitals (12 atoms, 10 k-points, spin-polarised, light settings): 33 s on 4 vCPUs (Intel Xeon).", "Together these used 26 vCPU-hours."]}}